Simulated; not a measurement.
{"formula": "BaTe3", "space_group": "Pmm2", "property": "orbital make-up of the electronic states", "method": {"name": "r²SCAN+rVV10, with Löwdin's projections of the states", "program": "our DFT code", "known_error": "In our tests on 61 crystals, our DFT code and VASP agreed within 0.05 eV on a centre and 1 point on a share nine times in ten, but another choice of orbitals often changes a share by 10 to 60% of itself, and typically moves a centre by 0.1 eV, or by 0.3 for an early metal's d and 0.7 for a metal's p."}, "notes": ["Our DFT code projects the states on free atoms' orbitals, made orthogonal by Löwdin's method, and our own script averages over energy, so counts and shares are approximate.", "A shell's centre is the mean energy of the middle 80% of its filled states, over all its element's atoms, and its marks are the means around their 10% and 90% points. Its count includes its share of the bonds, so a formally empty shell has one too.", "Energies are from the Fermi level, and states are counted down to −17 eV. A shell may have gaps between its marks, so its centre is a mean and needn't be a level. Weight in a distant band can pull a mark far out, and the centre too.", "Densities of states are of both spins, and are converged to about 5%, except beside narrow peaks and in dips. Those at the Fermi level are averaged over about 0.1 eV, so beside a steep edge they take in its tail.", "The rest of the states lies in shells that aren't named, such as most elements' outer s, or in no orbital, as between the atoms. Most metals' empty p shells aren't projected on, so their neighbours' counts and shares take in part of that weight.", "The empty d shell of Ba is projected on for the shares, and not for the counts.", "The d shell of Ba is wide enough to take in part of the neighbours' states, so its weight at the Fermi level can be too high.", "These states are calculated without spin–orbit coupling, which would split Ba 5p and Te 5p."], "caution": "Some of these results are doubtful; see the notes after them.", "structure": {"cell": {"a": 5.702, "b": 5.824, "c": 4.482}, "sites": [["Ba", "1a", 0, 0, 0], ["Te", "1b", 0, 0.5, 0.4891], ["Te", "1c", 0.5, 0, 0.5086], ["Te", "1d", 0.5, 0.5, 0.6754]], "relaxed_in": "r²SCAN+rVV10", "starting_structure": "a calculated one from the Alexandria database"}, "values": {"filled_shells": {"Ba 5p": {"electrons_per_atom": 6.0, "centre_eV": -13.84, "lower_mark_eV": -14.0, "upper_mark_eV": -13.4}, "Te 5s": {"electrons_per_atom": 1.9, "centre_eV": -11.08, "lower_mark_eV": -12.9, "upper_mark_eV": -7.6}, "Te 5p": {"electrons_per_atom": 4.5, "centre_eV": -2.63, "lower_mark_eV": -5.7, "upper_mark_eV": -0.9}}, "states_at_the_fermi_level_per_eV_per_atom": 0.18, "mean_states_per_eV_per_atom_in_ranges_from_the_fermi_level": {"−1.5 to 0 eV": 0.59, "−0.3 to 0 eV": 0.11, "0 to 0.3 eV": 0.22, "0 to 1.5 eV": 0.24}, "shares_at_the_fermi_level_percent": {"Te 5p": 85, "Te 5s": 6, "Ba 5d": 6, "the rest": 3}, "states_at_the_fermi_level_per_eV_per_atom_of_its_element": {"Ba 5d": 0.04, "Te 5s": 0.015, "Te 5p": 0.2}}, "ground_state": {"method": "r²SCAN+rVV10", "program": "our DFT code", "energy_above_hull_meV_per_atom": 66, "magnetic_order": "none"}, "notes_on_the_results": {"notes": ["Averaged over about 0.1 eV, the curve that gives the ranges' means has 0.091 at its own Fermi level, so the figures at the Fermi level depend much on how the states are smeared and sampled.", "Within 1.5 eV of the Fermi level the density of states, per eV and atom and averaged over about 0.1 eV, is highest (1.11) at the lower end of that range. Within 1.5 eV of the Fermi level it is lowest (0.088) at −0.05 eV.", "The remaining notes are on the crystal's structure and ground state.", "The crystal lies 66 meV per atom above another structure of this formula, one from the Materials Project in space group P-42_1m."]}, "run_times": {"this_property": ["Our DFT code, r²SCAN+rVV10 single point with density of states, 2 runs (4 atoms, 288 k-points, 1,980-point k-mesh for the density of states): 18 to 22 s each on 16 vCPUs (AMD EPYC).", "Of these, the runs added for the analysis of the shells (methods run: r²SCAN+rVV10) used 4.8 vCPU-minutes.", "Of these, the runs added for the analysis of the Fermi level (methods run: r²SCAN+rVV10) used 5.9 vCPU-minutes.", "A calculation may also rest on runs that weren't added for it."]}}